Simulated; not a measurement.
{"series": "Cu(hfac)(vtms)* → Cu(CF3C(O)CC(CF3)O)(vtms)* + H* (vtms is vinyltrimethylsilane, SiC5H12) (hfac is hexafluoroacetylacetonate, C5HO2F6), on the clean faces of conductors", "what_changes": "the face", "about": "These values are gathered from the members' own records, and the series may have further members that aren't given here. A pair of members is compared in the methods that have both. The methods disagree on it if two put it in opposite orders, each by more than any stated margin, and it's otherwise too close to tell if one is within that margin. Signs are counted likewise. A percentage is null where the mean size is within the margin. Agreement between methods doesn't show that they're right.", "quantities": [{"quantity": "the reaction's energy, in eV", "methods_and_checks": ["Plane-wave PAW DFT. rev-vdW-DF2 made the structures and vibrations, from starts that learned potentials proposed, and r²SCAN+rVV10, optB88-vdW and RPBE are single points on those structures. optB88-vdW is close kin to rev-vdW-DF2, so their agreement shows little, and RPBE has no dispersion, so it binds large fragments too weakly. A star marks what is adsorbed. Each fragment is alone in its cell on a clean face, where a film that grows is crowded and rough. Energies are electronic, with no zero-point energy unless they say so. Against 9 binding energies of H, O and small molecules on Ru, Rh and Ir, derived from measurements, the mean absolute error was 0.33 eV (29% of the mean size) in rev-vdW-DF2, 0.49 (43%) in r²SCAN+rVV10, 0.33 (29%) in optB88-vdW and 0.29 (25%) in RPBE. In rev-vdW-DF2, all of them were too strong. RPBE's error is mostly that of NH₃ and two alkanes, which it binds too weakly or not at all. In rev-vdW-DF2, 7 differences between them of over 0.2 eV (0.61 on average) were 25% off, and 100% had the right sign. So rev-vdW-DF2 missed our pass mark (0.2 eV and 25%, with differences under 50% off and 85% right in sign). Trends between faces are barely tested. No measured case had a halogen, a precursor or a large ligand, or was on Mo or a compound. In all 26 whole reactions that were checked against tabulated enthalpies (of metal halides, carbonyls and RuO₄), all four methods put the way from the gaseous precursor to the film too far uphill, by a mean 1.6 to 1.9 eV a molecule (47% to 57% of the mean size). Their spread doesn't show this error, and how it's shared among the steps is unknown."], "members": [{"member": "Cu(111)", "rev-vdW-DF2": 0.46, "r²SCAN+rVV10": 0.16, "optB88-vdW": 0.61, "RPBE": 0.82}, {"member": "η₂-CuAl(001)", "rev-vdW-DF2": 1.06, "r²SCAN+rVV10": 1.18, "optB88-vdW": 1.07, "RPBE": 0.79}, {"member": "θ-CuAl₂(001)", "rev-vdW-DF2": 0.33, "r²SCAN+rVV10": 0.47, "optB88-vdW": 0.22, "RPBE": 0.61}, {"member": "θ-CuAl₂(101)", "note": "Cu(CF3C(O)CC(CF3)O)(vtms)* is 0.25 eV higher in rev-vdW-DF2 in the lowest pose found with no bond past the usual limit.", "rev-vdW-DF2": 0.15, "r²SCAN+rVV10": 0.02, "optB88-vdW": 0.25, "RPBE": 0.47}], "agreement": {"margin": 0.05, "all methods but RPBE": {"on_each_member's_sign": {"agree": 3, "disagree": 0, "too_close_to_tell": 1}, "on_each_pair's_order": {"agree": 4, "disagree": 1, "too_close_to_tell": 1}}, "all methods": {"on_each_member's_sign": {"agree": 3, "disagree": 0, "too_close_to_tell": 1}, "on_each_pair's_order": {"agree": 3, "disagree": 1, "too_close_to_tell": 2}}, "r²SCAN+rVV10 against rev-vdW-DF2": {"on_each_member's_sign": {"agree": 3, "disagree": 0, "too_close_to_tell": 1}, "on_each_pair's_order": {"agree": 5, "disagree": 1}, "mean_difference": -0.0425, "mean_absolute_difference_as_percent_of_the_mean_size": 34.5, "mean_absolute_difference_in_changes_between_members_as_percent_of_their_mean_size": 54.9}, "optB88-vdW against rev-vdW-DF2": {"on_each_member's_sign": {"agree": 4, "disagree": 0}, "on_each_pair's_order": {"agree": 5, "disagree": 0, "too_close_to_tell": 1}, "mean_difference": 0.0375, "mean_absolute_difference_as_percent_of_the_mean_size": 18.5, "mean_absolute_difference_in_changes_between_members_as_percent_of_their_mean_size": 30.4}, "RPBE against rev-vdW-DF2": {"on_each_member's_sign": {"agree": 4, "disagree": 0}, "on_each_pair's_order": {"agree": 5, "disagree": 0, "too_close_to_tell": 1}, "mean_difference": 0.172, "mean_absolute_difference_as_percent_of_the_mean_size": 61.5, "mean_absolute_difference_in_changes_between_members_as_percent_of_their_mean_size": 67.5}}}, {"quantity": "the barrier, as the rise from the reactants to the highest of them, the top and the products, in eV", "methods_and_checks": ["Plane-wave PAW DFT. rev-vdW-DF2 made the structures and vibrations, from starts that learned potentials proposed, and r²SCAN+rVV10, optB88-vdW and RPBE are single points on those structures. optB88-vdW is close kin to rev-vdW-DF2, so their agreement shows little, and RPBE has no dispersion, so it binds large fragments too weakly. A star marks what is adsorbed. Each fragment is alone in its cell on a clean face, where a film that grows is crowded and rough. Energies are electronic, with no zero-point energy unless they say so. Against 15 barriers of small molecules on Ru, Rh, Ir and NiAl, derived from measurements (three are those of functionals that match molecular beams, one of them RPBE), the mean absolute error was 0.41 eV (46% of the mean size) in rev-vdW-DF2, 0.50 (55%) in r²SCAN+rVV10, 0.35 (39%) in optB88-vdW and 0.16 (18%) in RPBE. On average rev-vdW-DF2 put the 7 from the gas 0.56 eV (77%) too low, the 5 splittings on the surface 0.29 eV (31%) too low and the 3 recombinations 0.28 eV (22%) too high. In rev-vdW-DF2, 29 differences between them of over 0.2 eV (0.87 on average) were 58% off, and 86% had the right sign. So rev-vdW-DF2 missed our pass mark (0.2 eV and 25%, with differences under 50% off and 85% right in sign). RPBE met it. Trends between faces are barely tested. No measured case had a halogen, a precursor or a large ligand, or was on Mo or a silicide. In all 26 whole reactions that were checked against tabulated enthalpies (of metal halides, carbonyls and RuO₄), all four methods put the way from the gaseous precursor to the film too far uphill, by a mean 1.6 to 1.9 eV a molecule (47% to 57% of the mean size). Their spread doesn't show this error, and how it's shared among the steps is unknown."], "members": [{"member": "Cu(111)", "rev-vdW-DF2": 2.2, "r²SCAN+rVV10": 2.02, "optB88-vdW": 2.4, "RPBE": 2.83}, {"member": "η₂-CuAl(001)", "note": "On PET-MAD the molecule broke as it landed in 35 of 112 tries, so it probably also has a faster way to split than this one.", "rev-vdW-DF2": 1.91, "r²SCAN+rVV10": 2.04, "optB88-vdW": 2.0, "RPBE": 1.61}, {"member": "θ-CuAl₂(001)", "note": "On PET-MAD the molecule broke as it landed in 40 of 112 tries, so it probably also has a faster way to split than this one.", "rev-vdW-DF2": 1.68, "r²SCAN+rVV10": 1.69, "optB88-vdW": 1.69, "RPBE": 2.16}, {"member": "θ-CuAl₂(101)", "note": "Cu(CF3C(O)CC(CF3)O)(vtms)* is 0.25 eV higher in rev-vdW-DF2 in the lowest pose found with no bond past the usual limit. ", "rev-vdW-DF2": 1.75, "r²SCAN+rVV10": 1.97, "optB88-vdW": 1.84, "RPBE": 1.6}], "agreement": {"margin": 0.05, "all methods but RPBE": {"on_each_member's_sign": {"agree": 4, "disagree": 0}, "on_each_pair's_order": {"agree": 4, "disagree": 0, "too_close_to_tell": 2}}, "all methods": {"on_each_member's_sign": {"agree": 4, "disagree": 0}, "on_each_pair's_order": {"agree": 1, "disagree": 2, "too_close_to_tell": 3}}, "r²SCAN+rVV10 against rev-vdW-DF2": {"on_each_member's_sign": {"agree": 4, "disagree": 0}, "on_each_pair's_order": {"agree": 4, "disagree": 0, "too_close_to_tell": 2}, "mean_difference": 0.045, "mean_absolute_difference_as_percent_of_the_mean_size": 7.2, "mean_absolute_difference_in_changes_between_members_as_percent_of_their_mean_size": 76.7}, "optB88-vdW against rev-vdW-DF2": {"on_each_member's_sign": {"agree": 4, "disagree": 0}, "on_each_pair's_order": {"agree": 6, "disagree": 0}, "mean_difference": 0.0975, "mean_absolute_difference_as_percent_of_the_mean_size": 5.2, "mean_absolute_difference_in_changes_between_members_as_percent_of_their_mean_size": 33.1}, "RPBE against rev-vdW-DF2": {"on_each_member's_sign": {"agree": 4, "disagree": 0}, "on_each_pair's_order": {"agree": 3, "disagree": 2, "too_close_to_tell": 1}, "mean_difference": 0.165, "mean_absolute_difference_as_percent_of_the_mean_size": 20.7, "mean_absolute_difference_in_changes_between_members_as_percent_of_their_mean_size": 198.8}}}]}